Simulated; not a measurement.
{"material": "amorphous Ge₂₆As₁₉Sb₁₄Se₄₁", "family": "selector and phase-change alloys", "design": {"base": "Se", "second": "Ge", "second_percent": 26, "third": "As", "third_percent": 19, "fourth": "Sb", "fourth_percent": 14}, "nominal_atomic_percent": {"As": 19.0, "Ge": 26.0, "Sb": 14.0, "Se": 41.0}, "method": "One cell of this glass, which learned potentials quenched from the melt and DFT then relaxed. One cell's values scatter about the glass's. The melts were cooled under a load, which was chosen to bring six trial glasses near their measured densities. So fast a quench leaves more disorder than a real glass has, and the composition may really crystallise or unmix. VASP then calculated the cells in r²SCAN+rVV10 at one k-point, without spin. A cell counts as relaxed if no force is over 0.15 eV/Å. A learned potential proposes how the ions follow a strain or a field, and directions in which it slides are pinned. That can leave one cell's modulus a fifth too high. The moduli are Voigt's averages, an upper bound. Neighbours are counted within 0.4 Å of the sum of their covalent radii but not across four-membered rings, and their means are over the atoms. The mean bond length averages each kind of bond's median. The formation energy is from the elements' crystals and molecules, whose runs had their own cutoff and k-meshes, with no correction. The electrons' responses are plain r²SCAN's. The spectrum is of independent electrons on a finer mesh, with the empty bands raised by HSE06's shift. Tauc's line is fitted where α is 100,000 to 400,000 per cm. The index is at 1550 nm, from that spectrum alone. The index leaves out the defects' absorption, below the Tauc gap or under 0.25 eV in r²SCAN. A nearly gapless cell's index can be a fifth from the others'.", "check_against_measurements": {"summary": "Against measurements on chalcogenide films and glasses, this method's mean error, and its root-mean-square error in a change, were: density 3% low and 4% (32 cases, and 1 with no value); Young's modulus 14% low and 20% (32 cases); index 7% high and 11% (18 cases); dielectric constant κ 4% high and 24% (8 cases, and 2 with no value); Tauc gap 22% low and 29% (27 cases). Over amorphous materials of all sorts, they were 1% high and 2% for 50 bond lengths, and 1% high and 13% for 53 coordination numbers. Between like materials the Tauc gap did no better than predicting no change. There were too few cases to judge dielectric constant κ. No formation energy or thermal conductivity was compared.", "properties": {"density": {"bar": "met", "least_change_taken_as_resolved": "10%"}, "Young's modulus": {"bar": "missed, with an error in a change of 20%, against a bar of 13% and 44% for predicting no change", "least_change_taken_as_resolved": "22%"}, "refractive index": {"bar": "missed, with an error in a change of 11%, against a bar of 3.5% and 22% for predicting no change", "least_change_taken_as_resolved": "13%"}, "mean bond length": {"bar": "missed, with an error in a change of 2.7% among films, against a bar of 2% and 22% for predicting no change", "least_change_taken_as_resolved": "4%"}, "mean coordination number": {"bar": "missed, with an error in a change of 13% (15% among films), against a bar of 10% and 69% for predicting no change", "least_change_taken_as_resolved": "17%"}}, "failed": {"Tauc gap, between like materials": "an error in a change of 29%, against a bar of 9% and 24% for predicting no change"}}, "atoms_in_the_cell": {"As": 20, "Ge": 27, "Sb": 14, "Se": 42}, "density_g_per_cm3": 4.887, "youngs_modulus_gpa": 27.599, "mean_coordination": 2.913, "mean_bond_length_angstrom": 2.505, "formation_energy_ev_per_atom": -0.076, "bulk_modulus_gpa": 19.779, "shear_modulus_gpa": 10.888, "failures": [], "structure_from_the_learned_potential": {"cubic_cell_side_angstrom": 14.227, "positions_angstrom": {"As": [[10.858, 4.48, 7.671], [1.421, 6.144, 4.525], [13.602, 9.716, 2.816], [10.568, 8.231, 12.64], [8.658, 3.348, 8.15], [8.271, 11.541, 12.873], [12.613, 8.92, 4.933], [13.322, 6.641, 5.319], [12.693, 12.467, 5.803], [7.534, 3.969, 6.033], [9.513, 5.053, 3.65], [7.124, 2.195, 2.682], [5.579, 11.89, 10.473], [7.34, 8.343, 10.339], [12.295, 12.805, 2.14], [13.891, 7.965, 1.094], [5.19, 0.211, 4.904], [5.712, 8.29, 12.169], [6.948, 1.17, 11.918], [8.344, 4.117, 1.647]], "Ge": [[3.679, 6.7, 5.977], [5.289, 3.365, 6.901], [7.591, 11.841, 4.063], [11.978, 3.664, 9.719], [11.491, 3.647, 3.188], [3.53, 13.288, 9.972], [0.563, 3.481, 1.712], [4.124, 2.405, 4.979], [1.544, 9.419, 0.325], [10.839, 0.39, 9.317], [7.862, 0.457, 1.12], [13.749, 12.563, 0.218], [0.821, 3.787, 4.15], [3.556, 9.21, 9.128], [3.194, 1.464, 9.026], [0.741, 3.562, 11.583], [2.908, 6.419, 12.767], [7.543, 13.21, 11.178], [6.735, 10.277, 8.926], [7.278, 7.388, 13.903], [9.029, 9.728, 11.427], [11.363, 7.253, 10.501], [1.606, 6.864, 2.125], [9.796, 6.352, 8.814], [8.53, 8.367, 3.01], [2.213, 12.693, 4.358], [11.455, 0.627, 1.028]], "Sb": [[5.648, 10.869, 13.0], [4.813, 2.316, 1.288], [6.973, 6.536, 6.667], [0.033, 6.405, 7.948], [14.22, 10.409, 6.448], [9.014, 11.222, 7.709], [6.173, 5.731, 1.47], [11.328, 10.38, 1.538], [4.373, 4.545, 11.463], [4.316, 13.101, 2.71], [13.998, 13.896, 4.011], [0.869, 11.387, 11.315], [13.649, 14.226, 7.56], [13.576, 0.885, 13.466]], "Se": [[5.109, 9.764, 7.3], [11.343, 1.217, 7.167], [10.6, 2.095, 10.917], [2.064, 8.051, 7.39], [12.57, 10.778, 13.4], [2.069, 10.401, 4.89], [10.395, 6.984, 2.524], [5.979, 0.09, 13.822], [12.242, 5.253, 11.49], [4.233, 4.103, 3.35], [7.768, 5.223, 9.46], [2.126, 4.983, 0.653], [1.742, 5.698, 10.722], [8.621, 12.669, 2.081], [7.802, 13.09, 5.994], [6.673, 7.308, 4.01], [3.467, 13.551, 6.321], [1.21, 1.325, 0.976], [9.183, 6.309, 12.954], [12.625, 13.119, 9.713], [2.471, 13.261, 12.131], [2.149, 9.304, 12.23], [9.259, 7.796, 6.99], [3.328, 8.448, 1.653], [14.157, 2.823, 9.34], [5.438, 10.941, 3.614], [12.627, 4.245, 1.15], [1.792, 2.09, 5.452], [9.593, 0.791, 13.756], [8.63, 13.629, 9.012], [9.291, 10.154, 4.369], [2.155, 11.49, 8.934], [10.595, 1.466, 3.115], [5.935, 3.849, 13.68], [12.945, 8.372, 9.056], [7.825, 9.344, 0.944], [5.61, 1.8, 8.652], [3.801, 5.027, 7.763], [3.051, 2.289, 11.544], [12.925, 3.338, 5.07], [10.555, 10.5, 9.869], [1.652, 11.731, 0.961]]}}, "structure_relaxed_by_dft": {"cubic_cell_side_angstrom": 14.23, "positions_angstrom": {"As": [[10.965, 4.531, 7.64], [1.42, 6.176, 4.44], [13.588, 9.753, 2.738], [10.678, 8.249, 12.607], [8.758, 3.392, 8.102], [8.304, 11.514, 12.902], [12.572, 8.861, 4.813], [13.352, 6.606, 5.275], [12.522, 12.256, 5.806], [7.631, 4.053, 5.994], [9.525, 4.996, 3.642], [7.088, 2.157, 2.686], [5.607, 11.776, 10.498], [7.486, 8.326, 10.276], [12.12, 12.789, 2.022], [13.914, 8.024, 0.954], [5.334, 0.349, 4.952], [5.841, 8.174, 12.068], [6.281, 0.94, 11.871], [8.355, 4.04, 1.624]], "Ge": [[3.709, 6.671, 5.894], [5.383, 3.413, 6.882], [7.539, 11.852, 4.046], [12.036, 3.713, 9.71], [11.519, 3.62, 3.057], [3.631, 13.317, 10.006], [0.584, 3.366, 1.671], [4.147, 2.497, 4.975], [1.58, 9.484, 0.258], [10.849, 0.451, 9.844], [7.648, 0.39, 1.069], [13.654, 12.545, 0.133], [0.843, 3.8, 4.085], [3.606, 9.109, 9.043], [3.274, 1.498, 9.027], [0.801, 3.671, 11.563], [2.899, 6.478, 12.799], [7.47, 13.174, 11.245], [6.752, 10.245, 8.894], [7.384, 7.274, 13.818], [9.123, 9.751, 11.404], [11.45, 7.323, 10.439], [1.569, 6.879, 2.045], [9.867, 6.411, 8.784], [8.495, 8.332, 3.038], [2.275, 12.889, 4.81], [11.239, 0.462, 0.698]], "Sb": [[5.704, 10.725, 12.987], [4.704, 2.33, 1.392], [7.037, 6.599, 6.696], [0.088, 6.431, 7.917], [14.163, 10.297, 6.394], [9.033, 11.301, 7.745], [6.192, 5.647, 1.333], [11.326, 10.361, 1.329], [4.4, 4.64, 11.486], [4.184, 13.24, 2.903], [14.075, 14.126, 4.738], [0.879, 11.327, 11.104], [13.696, 13.867, 7.58], [13.331, 0.747, 13.126]], "Se": [[5.18, 9.679, 7.218], [11.462, 0.993, 7.612], [10.428, 2.472, 11.002], [2.092, 8.052, 7.242], [12.711, 10.578, 13.293], [2.052, 10.539, 4.907], [10.376, 6.959, 2.537], [5.645, 14.145, 13.953], [12.453, 5.374, 11.402], [4.231, 4.23, 3.359], [7.851, 5.273, 9.439], [2.151, 4.947, 0.639], [1.894, 5.802, 10.632], [8.582, 12.68, 2.076], [7.765, 13.129, 5.972], [6.646, 7.289, 4.044], [3.81, 13.608, 6.578], [1.088, 1.224, 1.052], [9.338, 6.26, 12.912], [12.092, 13.308, 11.239], [2.293, 13.301, 12.009], [2.259, 9.332, 12.189], [9.341, 7.852, 6.939], [3.307, 8.479, 1.652], [14.166, 2.722, 9.408], [5.383, 10.983, 3.561], [12.694, 4.325, 1.103], [1.853, 2.324, 5.619], [9.263, 0.787, 13.598], [8.649, 13.706, 9.175], [9.287, 10.178, 4.293], [2.292, 11.452, 8.854], [10.638, 1.444, 2.848], [5.941, 3.704, 13.703], [12.997, 8.436, 8.93], [7.774, 9.226, 0.938], [5.687, 1.858, 8.661], [3.908, 5.093, 7.749], [3.076, 2.379, 11.531], [12.916, 3.319, 4.976], [10.632, 10.52, 9.782], [1.582, 11.772, 0.922]]}}, "run_times": ["melt and quench on a learned NEP in LAMMPS, and an anneal on PET-MAD-S 1.6, 6 runs (97 to 103 atoms): 877 to 1,126 s each on 4 vCPUs (AMD EPYC).", "r²SCAN+rVV10 relaxation in VASP, 6 runs (97 to 103 atoms): 584 to 1,875 s each on 16 vCPUs (AMD EPYC, Intel Xeon).", "r²SCAN response to a field in VASP, with no result, 2 runs: 65 to 95 s each on 16 vCPUs (AMD EPYC).", "r²SCAN+rVV10 elastic constants in VASP, 6 runs (97 to 103 atoms): 661 to 1,443 s each on 16 vCPUs (AMD EPYC, Intel Xeon).", "HSE06 levels in VASP, 4 runs (97 to 103 atoms): 138 to 268 s each on 16 vCPUs (AMD EPYC).", "r²SCAN optical spectrum in VASP, 4 runs (97 to 103 atoms): 312 to 707 s each on 16 vCPUs (AMD EPYC, Intel Xeon).", "r²SCAN response to a field in VASP, 2 runs (97 to 103 atoms): 2,039 to 2,365 s each on 16 vCPUs (AMD EPYC, Intel Xeon).", "r²SCAN+rVV10 force constants in VASP, 2 runs (97 to 103 atoms): 602 to 1,019 s each on 16 vCPUs (AMD EPYC)."]}